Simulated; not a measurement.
{"material": "amorphous SiO₂/largely crystalline HfO₂ with an oxide layer of 75% Be and 25% Ge", "family": "dipole layers between amorphous silica and largely crystalline hafnia", "design": {"dopant": "Be", "codopant": "Ge", "share": 25}, "added_cations_1e14_per_cm2": {"Be": 5.44, "Ge": 1.81}, "method": "Learned potentials made this structure. NEP89 quenched the two films, and PET-MAD relaxed them, and then, with every mass set to 25 u, melted the middle of the stack at 5000 K, held it at 3200 K for 4.5 ps, cooled it to 1400 K in 9 ps and then to 100 K, and relaxed it. r²SCAN at 500 eV (PAW, Γ point, dipole correction) then relaxed it for up to 12 steps, towards 0.12 eV/Å. Atoms tagged 0 stayed where the potentials put them, and those tagged 2 moved as one body. The undoped stacks' and crystalline oxides' values were calculated beforehand in the DFT code, with the same PAW files. A threshold shift is the vacuum step of a blank, which is the same stack with a layer of HfO₂, less this stack's.", "check_against_measurements": "This method missed its check: for six elements, differences between mean shifts were 0.32 V off, where 0.25 was allowed and predicting no change gives 0.44. That supports a large change's direction, and not its size. The other quantities are unchecked. No measured shift was compared for Be. No measured shift was compared for Ge.", "limits": "There is no silicon channel, gate metal or fixed charge, and the layer was put at the interface by hand. The potentials have no explicit long-range electrostatics. PET-MAD's energies favour large dipoles more than r²SCAN's do, so it probably exaggerates differences between layers. The slab's free faces can set its gap. The melt's height is fixed by an assumed volume for each oxide, which the added thickness mostly repeats.", "note": "This is one small glass. Its step scatters from glass to glass by 0.6 to 1.2 V, depending on the layer, so only the mean of many is a prediction. A state's shares are as the DFT code divides it among the atoms, and another division would give other shares.", "zero_of_the_shifts": "The blank only adds HfO₂ to HfO₂, which should shift nothing, yet its vacuum step lies 0.26 ± 0.05 V from that of the stack with no layer, for an unknown cause. So the zero of these shifts is unsure by about that much, and those from the blank were mostly more negative than the measured ones.", "threshold_shift_of_all_cells_V": {"mean": 0.095, "standard_error": 0.079, "cells": 124, "mean_from_the_stack_with_no_layer": 0.355}, "r2SCAN": {"vacuum_step_hafnia_less_silica_eV": -2.192, "slab_gap_eV": 3.503, "highest_filled_state_shares": {"O": 0.94, "Si": 0.03, "Hf": 0.0, "Be": 0.02, "Ge": 0.0}, "lowest_empty_state_shares": {"O": 0.39, "Si": 0.01, "Hf": 0.59, "Be": 0.0, "Ge": 0.01}, "threshold_shift_V": 0.567, "largest_force_left_eV_per_angstrom": 0.107, "dopants": {"Be": {"effective_coordination_number": 3.02, "oxygen_bond_angstrom": 1.571, "share_of_its_oxygens_on_Si": 0.5, "share_of_its_oxygens_on_Hf": 0.61}, "Ge": {"effective_coordination_number": 3.97, "oxygen_bond_angstrom": 1.761, "share_of_its_oxygens_on_Si": 0.5, "share_of_its_oxygens_on_Hf": 0.5}}, "Si_O_Si_bridges": 40, "oxygens_on_one_Si": 16, "O_O_bonds": 0}, "structure_from_the_learned_potentials": {"cell_angstrom": [10.5, 10.5, 28.0], "elements": "O Si O O O O O O O O O O O Si Si Si O O Si Si O O O O Si Si O Si Si O Si O Si O O O O Si O Si Si O O O Si O O O O O Si O O O O O O O Si O Si O Si O O Si Si Si Si O O O O Hf O O O Hf O O O Hf O O Hf O O Hf Hf O O Hf O O O O Hf O O O O Hf Hf O Hf O Hf Hf O Hf O O O Hf O O Hf O O Hf O O O Hf Hf O Hf O O O O Hf Hf O O Hf O O O O O Hf O O Be O Ge O Be O O O Ge O Be O Be O Be O Be O", "tags": "100110001110111100110010000011100110110001111101011010011110000111001100121121222111221122211111122121222221211212221121221121112212211221112221111111111111111111", "positions_angstrom": [[9.23, 8.438, 12.422], [8.002, 7.991, 6.068], [7.133, 3.147, 7.438], [7.874, 6.606, 9.578], [3.208, 3.42, 14.69], [8.863, 3.274, 5.531], [6.727, 7.056, 5.681], [1.797, 2.548, 8.517], [8.008, 6.98, 14.097], [4.37, 4.672, 12.726], [7.568, 10.19, 11.231], [3.029, 1.208, 6.603], [1.378, 1.372, 13.502], [9.056, 9.591, 11.297], [0.066, 4.342, 13.248], [3.039, 4.637, 13.644], [7.755, 9.486, 5.406], [6.931, 1.698, 5.182], [4.31, 4.776, 11.068], [4.142, 0.062, 11.646], [6.109, 5.636, 7.814], [7.339, 0.576, 7.542], [0.909, 6.431, 10.453], [2.779, 5.827, 8.419], [5.842, 5.8, 6.226], [6.678, 1.872, 8.309], [9.803, 2.257, 7.986], [6.895, 0.259, 5.983], [4.241, 8.706, 9.379], [5.396, 1.036, 11.949], [3.777, 9.561, 14.56], [10.271, 7.116, 8.199], [10.006, 3.238, 6.668], [2.986, 0.854, 10.916], [3.628, 3.466, 10.493], [5.298, 10.439, 5.985], [5.782, 5.19, 10.432], [6.88, 1.175, 11.334], [10.113, 4.796, 7.114], [2.876, 5.554, 6.819], [8.895, 7.682, 8.857], [6.981, 1.877, 9.861], [10.233, 4.156, 9.851], [4.758, 9.408, 10.713], [9.147, 8.244, 14.003], [9.988, 2.846, 12.867], [8.03, 8.326, 7.652], [3.415, 6.104, 10.901], [1.516, 6.285, 6.234], [7.628, 1.915, 19.256], [0.403, 1.572, 12.222], [4.183, 9.732, 8.151], [10.063, 0.267, 11.814], [0.881, 2.665, 6.019], [4.234, 6.1, 6.096], [9.358, 8.844, 9.899], [2.8, 6.146, 14.268], [2.725, 8.161, 9.518], [2.343, 6.611, 9.804], [3.01, 3.944, 6.626], [10.464, 6.344, 6.775], [6.355, 4.455, 5.411], [4.367, 0.51, 7.189], [9.748, 5.433, 12.331], [0.883, 2.113, 10.718], [6.277, 6.25, 9.289], [2.219, 2.569, 6.938], [7.271, 3.165, 5.826], [0.299, 2.802, 9.273], [5.365, 7.566, 9.182], [9.401, 7.14, 5.769], [5.075, 1.674, 8.091], [3.654, 0.514, 15.268], [9.206, 10.056, 22.39], [4.817, 10.029, 18.276], [9.606, 9.066, 17.644], [5.706, 8.593, 20.997], [8.877, 7.344, 18.009], [2.206, 0.816, 20.81], [2.207, 3.341, 20.999], [7.456, 0.85, 22.766], [6.248, 7.095, 15.4], [3.523, 4.798, 18.35], [7.294, 7.935, 16.754], [7.455, 7.474, 21.287], [3.954, 6.101, 22.758], [6.672, 5.11, 16.056], [5.66, 4.811, 17.887], [2.206, 10.058, 22.392], [3.957, 8.909, 22.818], [9.204, 0.81, 20.808], [5.887, 1.333, 18.479], [7.974, 4.331, 13.8], [7.68, 2.105, 12.274], [8.21, 2.133, 14.919], [3.874, 1.935, 19.195], [8.405, 4.086, 15.798], [3.956, 0.85, 22.762], [2.206, 8.591, 21.0], [3.973, 7.405, 19.234], [5.707, 6.067, 20.805], [2.179, 6.554, 18.565], [3.956, 2.226, 21.291], [9.206, 3.336, 21.002], [5.706, 4.81, 22.387], [7.453, 3.66, 22.817], [3.954, 7.477, 21.289], [9.387, 4.195, 18.883], [7.455, 8.908, 22.814], [2.61, 0.022, 18.764], [5.057, 6.722, 17.057], [0.457, 3.657, 22.817], [5.085, 8.617, 14.899], [5.707, 10.059, 22.39], [9.208, 8.588, 20.999], [0.453, 6.098, 22.767], [9.459, 0.905, 18.366], [3.655, 9.776, 12.981], [9.209, 6.06, 20.806], [2.156, 3.263, 18.392], [2.2, 6.065, 20.808], [3.957, 3.66, 22.817], [7.558, 0.476, 17.178], [2.183, 1.861, 15.308], [0.456, 7.471, 21.292], [10.156, 0.83, 16.415], [5.577, 8.191, 18.371], [7.459, 4.94, 18.748], [0.457, 8.907, 22.818], [7.455, 6.101, 22.758], [7.351, 7.772, 19.219], [2.206, 4.809, 22.39], [7.455, 2.223, 21.292], [0.304, 7.414, 19.114], [2.126, 8.677, 17.997], [0.456, 2.222, 21.291], [5.706, 3.343, 20.996], [1.395, 3.55, 16.575], [0.606, 10.352, 19.044], [0.25, 2.428, 19.169], [5.709, 0.817, 20.81], [9.206, 4.808, 22.391], [0.454, 0.848, 22.762], [8.999, 2.96, 17.387], [0.619, 4.92, 16.302], [9.477, 5.493, 17.102], [8.579, 0.571, 15.69], [8.566, 9.604, 14.691], [10.419, 5.373, 10.743], [1.464, 6.312, 16.573], [5.64, 2.933, 17.401], [2.256, 1.353, 17.378], [1.688, 7.243, 15.08], [0.872, 4.854, 18.832], [2.765, 2.237, 10.389], [10.332, 4.625, 14.857], [8.261, 2.792, 13.394], [2.451, 8.769, 15.121], [0.546, 8.918, 18.372], [0.025, 7.625, 14.606], [8.422, 5.652, 13.209], [1.622, 4.359, 12.843]]}, "structure_after_r2SCAN": {"cell_angstrom": [10.5, 10.5, 28.0], "elements": "O Si O O O O O O O O O O O Si Si Si O O Si Si O O O O Si Si O Si Si O Si O Si O O O O Si O Si Si O O O Si O O O O O Si O O O O O O O Si O Si O Si O O Si Si Si Si O O O O Hf O O O Hf O O O Hf O O Hf O O Hf Hf O O Hf O O O O Hf O O O O Hf Hf O Hf O Hf Hf O Hf O O O Hf O O Hf O O Hf O O O Hf Hf O Hf O O O O Hf Hf O O Hf O O O O O Hf O O Be O Ge O Be O O O Ge O Be O Be O Be O Be O", "tags": "100110001110111100110010000011100110110001111101011010011110000111001100121121222111221122211111122121222221211212221121221121112212211221112221111111111111111111", "positions_angstrom": [[9.342, 8.314, 12.344], [8.002, 7.991, 6.068], [7.133, 3.147, 7.438], [7.902, 6.605, 9.589], [3.329, 3.233, 14.586], [8.863, 3.274, 5.531], [6.727, 7.056, 5.681], [1.797, 2.548, 8.517], [8.208, 6.866, 14.066], [4.509, 4.493, 12.623], [7.624, 10.162, 11.323], [3.029, 1.208, 6.603], [1.482, 1.249, 13.456], [9.1, 9.536, 11.3], [0.244, 4.226, 13.19], [3.19, 4.451, 13.545], [7.755, 9.486, 5.406], [6.931, 1.698, 5.182], [4.394, 4.701, 10.985], [4.242, 0.076, 11.63], [6.109, 5.636, 7.814], [7.339, 0.576, 7.542], [0.977, 6.433, 10.457], [2.779, 5.827, 8.419], [5.842, 5.8, 6.226], [6.678, 1.872, 8.309], [9.803, 2.257, 7.986], [6.895, 0.259, 5.983], [4.309, 8.721, 9.382], [5.473, 1.053, 12.007], [3.951, 9.433, 14.477], [10.271, 7.116, 8.199], [10.006, 3.238, 6.668], [3.063, 0.873, 10.933], [3.709, 3.431, 10.336], [5.298, 10.439, 5.985], [5.859, 5.151, 10.392], [6.945, 1.16, 11.347], [10.113, 4.796, 7.114], [2.876, 5.554, 6.819], [8.895, 7.682, 8.857], [6.992, 1.818, 9.856], [10.296, 4.135, 9.861], [4.896, 9.501, 10.637], [9.35, 8.11, 13.922], [10.121, 2.75, 12.83], [8.03, 8.326, 7.652], [3.484, 6.028, 10.903], [1.516, 6.285, 6.234], [7.966, 1.733, 19.179], [0.507, 1.464, 12.176], [4.183, 9.732, 8.151], [10.134, 0.166, 11.845], [0.881, 2.665, 6.019], [4.234, 6.1, 6.096], [9.359, 8.869, 9.862], [2.974, 5.964, 14.163], [2.816, 8.154, 9.607], [2.417, 6.597, 9.825], [3.01, 3.944, 6.626], [10.464, 6.344, 6.775], [6.355, 4.455, 5.411], [4.367, 0.51, 7.189], [9.916, 5.348, 12.328], [0.876, 2.001, 10.654], [6.318, 6.243, 9.278], [2.219, 2.569, 6.938], [7.271, 3.165, 5.826], [0.303, 2.767, 9.268], [5.411, 7.562, 9.201], [9.401, 7.14, 5.769], [5.075, 1.674, 8.091], [3.798, 0.366, 15.214], [9.546, 9.882, 22.309], [5.148, 9.895, 18.184], [9.93, 8.979, 17.561], [6.046, 8.419, 20.915], [9.181, 7.26, 17.868], [2.546, 0.642, 20.729], [2.546, 3.167, 20.917], [7.796, 0.676, 22.684], [6.466, 7.011, 15.349], [3.822, 4.678, 18.25], [7.551, 7.856, 16.687], [7.795, 7.3, 21.205], [4.294, 5.927, 22.676], [6.944, 5.035, 16.026], [5.967, 4.69, 17.831], [2.546, 9.884, 22.31], [4.297, 8.734, 22.736], [9.544, 0.636, 20.726], [6.234, 1.193, 18.367], [8.177, 4.232, 13.801], [7.786, 2.132, 12.206], [8.447, 2.008, 14.856], [4.213, 1.795, 19.113], [8.647, 3.952, 15.76], [4.296, 0.676, 22.68], [2.546, 8.417, 20.918], [4.29, 7.28, 19.169], [6.046, 5.893, 20.724], [2.494, 6.423, 18.458], [4.296, 2.052, 21.21], [9.546, 3.162, 20.92], [6.046, 4.636, 22.306], [7.793, 3.486, 22.735], [4.294, 7.303, 21.207], [9.706, 4.062, 18.821], [7.795, 8.734, 22.732], [2.944, -0.12, 18.668], [5.332, 6.63, 17.016], [0.797, 3.483, 22.735], [5.277, 8.506, 14.815], [6.047, 9.885, 22.309], [9.547, 8.413, 20.917], [0.793, 5.924, 22.685], [9.805, 0.774, 18.262], [3.787, 9.682, 12.907], [9.549, 5.886, 20.724], [2.465, 3.134, 18.324], [2.54, 5.891, 20.726], [4.296, 3.486, 22.735], [7.887, 0.347, 17.086], [2.298, 1.692, 15.257], [0.795, 7.297, 21.21], [10.491, 0.736, 16.275], [5.904, 8.067, 18.334], [7.753, 4.758, 18.7], [0.796, 8.733, 22.737], [7.795, 5.927, 22.676], [7.705, 7.613, 19.14], [2.545, 4.635, 22.308], [7.795, 2.049, 21.21], [0.617, 7.294, 19.026], [2.448, 8.54, 17.908], [0.796, 2.048, 21.209], [6.046, 3.168, 20.915], [1.639, 3.424, 16.541], [0.941, 10.217, 18.964], [0.568, 2.288, 19.095], [6.048, 0.642, 20.728], [9.546, 4.634, 22.309], [0.794, 0.674, 22.681], [9.318, 2.824, 17.326], [0.874, 4.782, 16.235], [9.751, 5.369, 17.05], [8.883, 0.46, 15.592], [8.83, 9.482, 14.632], [10.514, 5.351, 10.73], [1.714, 6.178, 16.49], [5.994, 2.813, 17.329], [2.539, 1.239, 17.334], [1.892, 7.081, 14.968], [1.185, 4.73, 18.779], [2.855, 2.204, 10.267], [10.571, 4.483, 14.813], [8.441, 2.709, 13.348], [2.64, 8.606, 15.019], [0.875, 8.783, 18.302], [0.218, 7.466, 14.525], [8.604, 5.546, 13.195], [1.78, 4.2, 12.725]]}, "run_times": ["melt and quench of 2 cells with the learned potential PET-MAD, 64 runs (162 atoms): 2,275 to 5,627 s each on 4 vCPUs (AMD EPYC, Intel Xeon).", "r²SCAN relaxation, 128 runs (162 atoms): 109 to 960 s each on 16 vCPUs (AMD EPYC, Intel Xeon).", "HSE06 single point, 4 runs (162 atoms): 334 to 816 s each on 16 vCPUs (AMD EPYC, Intel Xeon)."]}